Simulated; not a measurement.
{"formula": "K3YbSi2O7", "space_group": "P6_3/mcm", "property": "a calculation that gave no result", "of": {"calculation": "a calculation of field gradients", "settings": {"element": "K", "spin_orbit": false}}, "method": {"name": "a calculation of field gradients, for the crystal as relaxed in r²SCAN", "program": "dft"}, "notes": ["The remaining notes are on the crystal's structure and ground state.", "r²SCAN binds trivalent Yb too weakly, by about 0.6 eV for each Yb atom beyond its usual error, and divalent YbCl₂ by 0.4, in our tests against measurement. It also puts Yb's filled 4f levels too high, which narrows the gap of a compound of divalent Yb or closes it.", "Beside the open 4f shell of trivalent Ce, Eu or Yb, the gap in r²SCAN usually opens at the 4f levels, and was 4 to 8 times too narrow in our tests on five oxides.", "With spin–orbit coupling a gap in r²SCAN is usually too narrow, so it needn't be nearer the real one than the gap without.", "r²SCAN can choose the wrong magnetic order, or give one to a crystal that really has none."], "caution": "The crystal's structure or ground state is in some doubt; see the notes after the results.", "structure": {"cell": {"a": 9.793, "c": 14.242}, "sites": [["K", "2b", 0, 0, 0], ["K", "4c", "1/3", "2/3", 0.25], ["K", "12k", 0.3322, 0, 0.0912], ["Yb", "2a", 0, 0, 0.25], ["Yb", "4d", "1/3", "2/3", 0], ["Si", "12k", 0.3421, 0, 0.6424], ["O", "6g", 0.5902, 0, 0.25], ["O", "12k", 0.1768, 0, 0.6484], ["O", "24l", 0.1563, 0.4782, 0.5908]], "relaxed_in": "r²SCAN", "starting_structure": "a measured one from the Crystallography Open Database"}, "ground_state": {"method": "r²SCAN", "program": "dft", "energy_above_hull_meV_per_atom": 0, "magnetic_order": "antiferromagnetic", "kind_of_order_is_decided_in_this_method": false}, "notes_on_the_results": {"notes": ["The electrons settled in another state when they were calculated again.", "The remaining notes are on the crystal's structure and ground state.", "The magnetic order is undecided, since the states that were compared may fill their orbitals differently.", "The ground state's band edges weren't searched for again with spin–orbit coupling, so its gap with that may be too wide."]}, "run_times": {"this_calculation": ["r²SCAN single point with electric field gradients, with its SCF unconverged (156 atoms, 24 k-points, spin-polarised): 3.5 h on 16 vCPUs (AMD EPYC).", "r²SCAN single point with electric field gradients, with its SCF unconverged (156 atoms, 24 k-points, spin-polarised): 48 min on 32 vCPUs (Intel Xeon).", "r²SCAN single point with electric field gradients, 2 runs (156 atoms, 24 k-points, spin-polarised): 3.1 to 3.2 h each on 16 vCPUs (AMD EPYC).", "r²SCAN single point with electric field gradients (156 atoms, 24 k-points, spin-polarised): 47 min on 32 vCPUs (Intel Xeon).", "Together these used 208 vCPU-hours."]}}